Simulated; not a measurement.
{"formula": "Li3Pu2ZrS6", "space_group": "C2/m", "property": "orbital make-up of the electronic states", "method": {"name": "r²SCAN, with Löwdin's projections of the states", "program": "our DFT code", "known_error": "In our tests on 61 crystals, our DFT code and VASP agreed within 0.05 eV on a centre and 1 point on a share nine times in ten, but another choice of orbitals often changes a share by 10 to 60% of itself, and typically moves a centre by 0.1 eV, or by 0.3 for an early metal's d and 0.7 for a metal's p."}, "notes": ["Our DFT code projects the states on free atoms' orbitals, made orthogonal by Löwdin's method, and our own script averages over energy, so counts and shares are approximate.", "A shell's centre is the mean energy of the middle 80% of its filled states, over all its element's atoms, and its marks are the means around their 10% and 90% points. Its count includes its share of the bonds, so a formally empty shell has one too.", "Energies are from the Fermi level, and states are counted down to −12 eV, or −17 for Pu 6d, Zr 4d and S 3p. A shell may have gaps between its marks, so its centre is a mean and needn't be a level. Weight in a distant band can pull a mark far out, and the centre too.", "In reality the 5f states of Pu are much changed by spin–orbit coupling and by correlation, which are left out, so their figures are only a rough guide.", "Densities of states are of both spins, and are converged to about 5%, except beside narrow peaks and in dips. Those at the Fermi level are averaged over about 0.1 eV, so beside a steep edge they take in its tail.", "The rest of the states lies in shells that aren't named, such as most elements' outer s, or in no orbital, as between the atoms. Most metals' empty p shells aren't projected on, so their neighbours' counts and shares take in part of that weight.", "The d shell of Pu is wide enough to take in part of the neighbours' states, so its weight in the filled states and at the Fermi level can be too high.", "The remaining notes are on the crystal's structure and ground state.", "A partly filled 5f shell has several states in r²SCAN, and a calculation can end in one that is up to 0.1 eV per atom above the lowest, with another gap and another ranking of the magnetic orders. In our tests, r²SCAN's volumes for metals with moments on plutonium ran from 6% too small to 10% too large.", "The ground state's moments on plutonium are the spins alone, without the orbital moments that spin–orbit coupling brings. The real moments on plutonium, and their order, may be quite different, and in many such metals they vanish.", "DFT can miss strong correlation in the 5f bands of plutonium, so the real states at the Fermi level may be quite different.", "r²SCAN can give a metal moments that are too large, or that the real one lacks, and can choose the wrong order."], "caution": "The crystal's structure or ground state is in some doubt; see the notes after the results.", "values": {"filled_shells": {"Pu 6d": {"electrons_per_atom": 2.0, "centre_eV": null, "lower_mark_eV": null, "upper_mark_eV": -2.8}, "Pu 5f": {"electrons_per_atom": 5.4, "centre_eV": -1.0, "lower_mark_eV": -2.5, "upper_mark_eV": -0.3}, "Zr 4d": {"electrons_per_atom": 2.6, "centre_eV": null, "lower_mark_eV": null, "upper_mark_eV": -0.8}, "S 3p": {"electrons_per_atom": 4.7, "centre_eV": -4.01, "lower_mark_eV": -5.3, "upper_mark_eV": -2.9}}, "states_at_the_fermi_level_per_eV_per_atom": 0.4, "mean_states_per_eV_per_atom_in_ranges_from_the_fermi_level": {"−1.5 to 0 eV": 0.57, "−0.3 to 0 eV": 0.37, "0 to 0.3 eV": 0.39, "0 to 1.5 eV": 0.5}, "shares_at_the_fermi_level_percent": {"Pu 5f": 70, "Zr 4d": 15, "Pu 6d": 7, "S 3p": 5, "the rest": 3}, "states_at_the_fermi_level_per_eV_per_atom_of_its_element": {"Pu 6d": 0.17, "Pu 5f": 1.69, "Zr 4d": 0.73, "S 3p": 0.036}}, "structure": {"cell": {"a": 6.828, "b": 11.667, "c": 6.529, "beta": 109.69}, "sites": [["Li", "2a", 0, 0, 0], ["Li", "4g", 0, 0.3476, 0], ["Pu", "4h", 0, 0.169, 0.5], ["Zr", "2d", 0, 0.5, 0.5], ["S", "4i", 0.2694, 0, 0.7463], ["S", "8j", 0.2401, 0.3437, 0.7514]], "relaxed_in": "r²SCAN", "starting_structure": "a calculated one from the Alexandria database"}, "ground_state": {"method": "r²SCAN", "program": "our DFT code", "energy_above_hull_meV_per_atom": 37, "magnetic_order": "ferromagnetic", "kind_of_order_is_decided_in_this_method": false}, "notes_on_the_results": {"notes": ["Part of Pu 6d lies far down, among the s bands, which pull its lower mark down to −13.8 eV, and can pull its centre too, which comes out at −6.10 eV, so neither is given as a value.", "Part of Zr 4d lies far down, among the s bands, which pull its lower mark down to −10.0 eV, and can pull its centre too, which comes out at −4.33 eV, so neither is given as a value.", "Within 1.5 eV of the Fermi level the density of states, per eV and atom and averaged over about 0.1 eV, is highest (0.86) at +0.90 eV. It stays above half of that from +0.18 to +1.08 eV. Within 1.5 eV of the Fermi level it is lowest (0.005) at +1.40 eV.", "The remaining notes are on the crystal's structure and ground state.", "The magnetic order is undecided, since the lowest states are too close to rank with confidence."]}, "run_times": {"this_property": ["Our DFT code, r²SCAN single point with density of states (12 atoms, 294 k-points, 1,584-point k-mesh for the density of states, spin-polarised): 3.4 min on 16 vCPUs (Intel Xeon)."]}}